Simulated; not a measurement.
{"formula": "Tl3BrF2", "space_group": "P2_1/m", "property": "refractive index and optical absorption", "method": {"name": "r²SCAN+rVV10 by independent particles, moved to HSE06's gap, without excitons, local fields, phonons or spin–orbit coupling", "program": "dft", "known_error": "In our tests on 54 crystals with direct gaps over 1.2 eV, it missed the refractive index measured below the gap by 3% on average, while Abbe numbers were about a quarter too high, and absorption near the edge was often only half the measured."}, "notes": ["If p, d or f levels of Tl form a band edge, spin–orbit coupling mixes them, which can brighten a weak or forbidden transition, though not one that parity forbids, and can shrink the spread between polarisations.", "The onsets share the error of HSE06's gap. In our tests on ten halides of Tl or Pb, HSE06 without spin–orbit coupling missed the measured gap by 0.3 eV on average, either way.", "In our tests on five halides of Tl or Pb, HSE06's gap with the coupling was 0.4 to 1.0 eV narrower than the measured one.", "Coordinates of k are in the reciprocal axes of the conventional cell.", "The remaining notes are on the crystal's structure and ground state.", "Without spin–orbit coupling, the gap in r²SCAN+rVV10 of a halide of Tl or Pb is typically about 10% too narrow.", "With spin–orbit coupling a gap in r²SCAN+rVV10 is usually too narrow, so it needn't be nearer the real one than the gap without."], "caution": "Some of these results are doubtful; see the notes after them.", "structure": {"cell": {"a": 6.97, "b": 6.13, "c": 7.405, "beta": 102.95}, "sites": [["Tl", "2e", 0.1098, 0.25, 0.4594], ["Tl", "2e", 0.1891, 0.25, 0.9551], ["Tl", "2e", 0.6141, 0.25, 0.7592], ["Br", "2e", 0.6291, 0.25, 0.3393], ["F", "4f", 0.0923, 0.5001, 0.2009]], "relaxed_in": "r²SCAN+rVV10", "starting_structure": "a calculated one from the Alexandria database"}, "values": {"refractive_index_at_long_wavelengths": 2.16, "electronic_permittivity": 4.67, "refractive_index_at_589_nm": 2.27, "refractive_index_at_589_nm_by_polarisation": {"along b": 2.24, "at 38° from a": 2.27, "at 50° from c": 2.31}, "birefringence_at_long_wavelengths": 0.052, "birefringence_at_589_nm": 0.065, "abbe_number": 14, "onset_of_direct_absorption_at_1_per_μm_eV": 3.78, "onset_above_band_gap_eV": 0.14, "onset_of_direct_absorption_at_10_per_μm_eV": 3.92, "direct_absorption_at_589_nm_per_μm": 0, "efficiency_of_an_ideal_solar_cell_0.5_μm_thick_by_direct_absorption_percent": 0.4}, "ground_state": {"method": "r²SCAN+rVV10", "program": "dft", "energy_above_hull_meV_per_atom": 22, "magnetic_order": "none"}, "notes_on_the_results": {"notes": ["Every transition is moved up by 0.43 eV, which makes the least direct gap 3.69 eV, as in HSE06. The band gap in HSE06 is 3.64 eV, and without phonons nothing is absorbed between the two.", "The transition across r²SCAN+rVV10's least direct gap, at a point near k = (0.28, 0, −0.08), is weak: its Kane energy 2|p|²/m is 0.61 eV, as a mean over polarisations. The first transition at that point whose mean Kane energy is 1 eV or more lies 0.71 eV higher.", "Some polarisation reaches 1 per μm at 3.72 eV, and at 3.81 eV all of them do, a spread of 0.09 eV. The first polarisation lies at 49° from a and the last along b, 90° apart.", "Up to 11 eV, the mean ε₂, smoothed by 0.1 eV, has a peak of 7.7 at 4.9 eV.", "Spin–orbit coupling, which is left out, narrows the least direct gap by 0.28 eV, and may move the onsets by as much."]}, "run_times": {"this_property": ["HSE06 single point with band energies (12 atoms, 3×3×3 k-mesh, bands at 11 k-points): 26 s on 16 vCPUs (Intel Xeon).", "r²SCAN+rVV10 single point with independent-particle optics (12 atoms, 60 k-points, 30-point k-mesh for the optics, 117 bands, k·p interpolation between the k-points): 70 s on 4 vCPUs (Intel Xeon).", "r²SCAN+rVV10 single point with independent-particle optics (12 atoms, 60 k-points, 1 k-point for the optics, 25 empty bands): 34 s on 4 vCPUs (Intel Xeon).", "Together these used 14 vCPU-minutes."]}}